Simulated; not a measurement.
{"formula": "BiS2", "space_group": "C2/m", "property": "core-level shift in X-ray photoemission", "of": {"line": "S 2p", "reference": "2H-TaS₂, in space group 194"}, "method": {"name": "r²SCAN without spin–orbit coupling, with a core electron taken out of one atom in a supercell of 36 atoms, and the valence electrons relaxed (ΔSCF). Our own script subtracts the reference crystal's result", "program": "VASP 6.6.1, with our DFT code and pydefect 0.10.1 for a charged supercell's images", "known_error": "In our tests on 31 lines of mostly covalent crystals with a gap and no oxygen or halogen, it missed the measured shifts by 0.3 eV on average, usually too high, and by about 0.9 in diamond, AlN and ZnS, while in ionic oxides most shifts were about 1 eV too high."}, "notes": ["The hole leaves the supercell charged. The screening part includes a correction of +0.18 eV for its periodic images, with the electrons' permittivity of 9.3 to 13.3 that our DFT code gives in r²SCAN.", "Counted from the valence band's top, as the known error's measurements of such crystals are too, a shift tells as much of that top as of the atom's charge. Counted from the Fermi level, as most spectra are, the line would lie higher by up to that top's real distance from the conduction band. The top is r²SCAN's, whose error differs between kinds of state, so a small shift between two crystals with unlike tops may be the functional's.", "The sites of S are numbered as the structure lists them, and a value without a site is the mean over its atoms.", "A positive shift is a higher binding energy than the reference's. The initial-state part is from the level's depth in the ground state, and the screening part is positive where the hole is screened less well than in the reference. Satellites, vibrations and surfaces are left out.", "The level's depth is from the crystal's own cell, and the screening part from two runs of the supercell with the same settings, with the hole and without. There the hole's atom is a species of its own, and the others may have softer PAW files.", "The reference was calculated at its measured structure.", "The remaining notes are on the crystal's structure and ground state.", "Without spin–orbit coupling, the gap in r²SCAN+rVV10 of a compound of Pb, Bi or Po can be far wider than the real one, as it is in PbTe and Bi₂Te₃.", "With spin–orbit coupling a gap in r²SCAN+rVV10 is usually too narrow, so it needn't be nearer the real one than the gap without."], "structure": {"cell": {"a": 15.835, "b": 4.021, "c": 11.404, "beta": 127.47}, "sites": [["Bi", "4i", 0.1053, 0, 0.3844], ["Bi", "4i", 0.203, 0, 0.1047], ["S", "4i", 0.1565, 0, 0.841], ["S", "4i", 0.2866, 0, 0.6509], ["S", "4i", 0.4229, 0, 0.4653], ["S", "4i", 0.4642, 0, 0.052]], "relaxed_in": "r²SCAN+rVV10", "starting_structure": "a calculated one from the Materials Project"}, "values": {"binding_energy_from_the_valence_band_top_eV": 161.12, "binding_energy_shift_eV": 0.31, "initial_state_part_eV": 0.22, "screening_part_eV": 0.09, "binding_energy_from_the_valence_band_top_by_site_eV": {"S1": 160.63, "S2": 160.6, "S3": 161.73, "S4": 161.53}, "binding_energy_shift_by_site_eV": {"S1": -0.18, "S2": -0.21, "S3": 0.92, "S4": 0.72}, "initial_state_part_by_site_eV": {"S1": -0.16, "S2": -0.17, "S3": 0.72, "S4": 0.5}, "screening_part_by_site_eV": {"S1": -0.02, "S2": -0.04, "S3": 0.21, "S4": 0.22}, "counted_from": "the valence band's top", "reference_counted_from": "the Fermi level"}, "ground_state": {"method": "r²SCAN+rVV10", "program": "our DFT code", "energy_above_hull_meV_per_atom": 11, "magnetic_order": "none"}, "run_times": {"this_property": ["Our DFT code, r²SCAN DFPT permittivity and Born charges with their ground state (12 atoms, 81 k-points, 576-point k-mesh for the field's response in a reduced basis): 3.5 min on 16 vCPUs (AMD EPYC).", "pydefect, image-charge correction: 2 s on 4 vCPUs (AMD EPYC).", "Its runs, timed or not, include those on its reference."]}}